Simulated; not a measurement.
{"formula": "HgCd3Cl8", "space_group": "R-3m", "property": "point defect", "of": {"defect": "Pm on Hg's site"}, "method": {"name": "r²SCAN+rVV10 supercell at one k-point, searched from several starting structures in PBEsol, corrected for its size, and set against HSE06's band edges, with the 4f electrons of Pm held in the core, as many as Pm³⁺ has", "program": "VASP 6.6.1, with our DFT code for the band edges and the permittivity, and pydefect 0.10.1 for the correction", "known_error": "This sort of defect wasn't checked systematically, but donors' levels deeper than 0.1 eV were 0.4 eV from measured ones on average, and anion vacancies' 0.6 eV; any level at which the 4f shell of Pm gains or loses an electron is missing, and so is any charge that needs one; formation energies were 0.5 eV off for Schottky and Frenkel pairs, nearly all in halides, and a like calculation of neutral oxygen vacancies was 0.8 eV off."}, "notes": ["Charges from +1 to −1 were calculated, in a supercell of 48 atoms whose images lie 10.6 Å apart. There, at one mean-value k-point, away from Γ, VASP relaxed eleven defect structures with PBEsol, and then, with r²SCAN+rVV10, the best at each charge that the defect held. A relaxation stops, often at its first step in the second functional, once it is predicted to gain under 4 meV more in the first or 8 meV in the second, and that gain is counted. One that runs out of steps may have up to 50 meV left. The size correction (after Kumagai and Oba) uses a static permittivity of 4.0 to 8.5 by axis.", "The 4f electrons of Pm are held in the core, so any band edge, level or trapping that they would bring is left out.", "The remaining notes are on the crystal's structure and ground state.", "The gap of a halide in r²SCAN+rVV10 is typically 25 to 35% too narrow, by our tests."], "caution": "Some of these results are doubtful; see the notes after them.", "values": {"host_band_gap_eV": 3.78, "stable_charges": null, "transition_levels": [{"charges": "+1/0", "above_valence_band_eV": null, "below_conduction_band_eV": null}, {"charges": "0/-1", "above_valence_band_eV": null, "below_conduction_band_eV": null}], "formation_energy_with_fermi_level_at_valence_band_top_eV": {"+1": -1.19, "0": null, "-1": 5.24}, "formation_energy_with_fermi_level_in_mid_gap_eV": null, "growth_for_these_energies": {"chemical_potentials_from_elements_at_0_K_eV": {"Pm": -7.85, "Hg": -0.42}, "in_equilibrium_with": ["the phases into which the crystal would decompose, in its place", "solid HgCl₂ from the Materials Project", "solid HgCl from the Materials Project", "solid PmCl₃ (structure by analogy)"]}, "unpaired_electrons_outside_4f_shells": {"+1": 0, "0": 1, "-1": 0}}, "structure": {"cell": {"a": 7.7, "c": 17.432}, "sites": [["Hg", "3a", 0, 0, 0], ["Cd", "9e", 0.5, 0, 0], ["Cl", "6c", 0, 0, 0.2511], ["Cl", "18h", 0.1641, 0.8359, 0.5838]], "relaxed_in": "r²SCAN+rVV10", "starting_structure": "a calculated one from the Alexandria database"}, "ground_state": {"method": "r²SCAN+rVV10", "program": "our DFT code", "energy_above_hull_meV_per_atom": 8, "magnetic_order": "none"}, "notes_on_the_results": {"notes": ["Aligned by the mean electrostatic potential, HSE06's valence-band top lies 0.55 eV below r²SCAN+rVV10's, and its conduction-band bottom 0.35 eV above r²SCAN+rVV10's, whose gap is 2.88 eV with the supercell's settings. These values leave out spin–orbit coupling, which narrows the ground state's gap by 0.04 eV. Unless it is said below, a deep level stays put while those edges move, so its depth changes by that edge's shift.", "The charges' crossing (+1/−1) lies 3.21 eV above the valence-band top.", "At a charge of +1, it has 6 Cl at 2.68 to 2.79 Å, where Hg had 6 Cl at 2.68 Å, and lies 0.6 Å off the site. At a charge of −1, it has 6 Cl at 2.66 to 2.73 Å, where Hg had 6 Cl at 2.68 Å. At a charge of 0 the defect has the localised electron. 50% of its orbital is on one Hg, with 47% in all on six Cl nearby. The Hg's 6 bonds to Cl, of 2.67 to 2.70 Å, lengthen by between 0.22 and 0.25 Å. Farther out, one Pm at 6.91 Å moves most, by 0.53 Å.", "By these energies the crystal can't form from Cl₂ at 1000 K and 1 bar (−1.20 eV for Cl), so, of the growths that its competing phases allow, the one that needs the least of that gas is taken, whether or not it is the best. These energies put the crystal 8 meV per atom above its competing phases of other formulas, which is within the functional's error, so it is taken as level with them, which narrows the chemical potentials' range or fixes them.", "The following capture's numbers are only for information, and aren't settled, since the energy of one of its two charges isn't. At a charge of 0 the defect can capture a hole from the valence-band top, which frees 2.84 eV. The atoms then move, by 8.2 amu^½ Å in mass-weighted distance, and give 1.16 eV to phonons, so the emission peaks at 1.68 eV. Of that relaxation, 0.28 eV is the correction for the cell's size, mostly for the ions' polarisation beyond it. The motion and its forces are only those within the cell. By the forces that set off that motion, the phonons' mean energy is 21 meV, and so the Huang–Rhys factor is 56. That makes the band 0.37 eV wide at half its height in the cold, and 0.59 eV at 300 K. The two states' parabolas cross 0.61 eV up, which is the classical barrier to capture without light. Any error in HSE06's gap passes into these energies.", "At a charge of 0 the electron is loosely trapped. In our tests such ones came out up to 1.1 eV deeper than in HSE06, so that charge's energy and levels aren't settled. That charge may be the lowest in mid-gap, so the energy there isn't settled.", "These numbers aren't settled, and are only for information. The charges that came out stable are +1, 0 and −1. With the Fermi level at the valence-band top, the formation energy came out at 1.65 eV at a charge of 0. A localised carrier's energy is from an orbital of the distorted cell without it, and moves with its band edge from r²SCAN to HSE06. Counted from the valence-band top, the runs put the level (+1/0) at 2.84 eV and the level (0/−1) at 3.59 eV. In mid-gap the formation energy came out at 0.70 eV.", "With the Fermi level less than 1.19 eV above the valence-band top its energy is below zero, so it would form until it had pushed the Fermi level back.", "Only the nearest neighbours are listed, so longer bonds may be left out. HSE06 often makes so wide a gap too narrow, by a few tenths of an eV or, in the widest, by over 2 eV, so levels may lie further from one edge or both than is given, and one just inside the true gap may be missed. The edges' error also passes into the formation energies of charged states, and of those with a shallow or localised carrier."]}, "run_times": {"this_property": ["Our DFT code, r²SCAN single point, 2 runs (12 atoms): 9 s (50 k-points) and 17 s (5×5×5 k-mesh) on 4 vCPUs (Intel Xeon).", "Our DFT code, r²SCAN single point with band energies, 3 runs (12 atoms): from 5 s (50 k-points, bands at 4 k-points) to 10 s (50 k-points, bands at 49 k-points) on 4 vCPUs, summing to 23 s.", "Our DFT code, HSE06 single point with band energies (12 atoms, 50 k-points, bands at 1 k-point): 35 s on 16 vCPUs (AMD EPYC).", "Our DFT code, r²SCAN DFPT Γ-point phonons, permittivity and Born charges with their ground state (12 atoms, 4×4×4 k-mesh, further k-points of its own for the field's response): 29 s on 16 vCPUs (AMD EPYC).", "pydefect, finite-size charge corrections, 15 runs: 2 to 3 s each on 4 vCPUs, summing to 34 s.", "Its runs, timed or not, include those on the perfect crystal, and any on an element, but not those behind its hull of competing phases."]}}